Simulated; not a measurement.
{"material": "amorphous SiO₂/largely crystalline HfO₂ with an oxide layer of Th, at 10.9×10¹⁴ cations/cm²", "family": "thinner and thicker dipole layers between amorphous silica and largely crystalline hafnia", "design": {"dopant": "Th", "codopant": null, "share": 50, "cations": 12}, "added_cations_1e14_per_cm2": {"Th": 10.88}, "method": "Learned potentials made this structure. NEP89 quenched the two films, and PET-MAD relaxed them, and then, with every mass set to 25 u, melted the middle of the stack at 5000 K, held it at 3200 K for 4.5 ps, cooled it to 1400 K in 9 ps and then to 100 K, and relaxed it. r²SCAN at 500 eV (PAW, Γ point, dipole correction) then relaxed it for up to 12 steps, towards 0.12 eV/Å. Atoms tagged 0 stayed where the potentials put them, and those tagged 2 moved as one body. The undoped stacks' and crystalline oxides' values were calculated beforehand in the DFT code, with the same PAW files. A threshold shift is the vacuum step of a blank, which is the same stack with a layer of HfO₂, less this stack's. The blank's layer has as many cations as this one. What HSE06 adds to the blank is taken from a blank with eight. No cell was tested for whether bonds still join the silica to the hafnia.", "check_against_measurements": "At this dose the method failed its check. With La, Al and Y, mean shifts from the blank were 0.37 V off, where predicting no shift gives 0.29, though the three came out in the measured order. From the stack with no layer, which wasn't the check's zero, they were 0.20 V off. The measured values were interpolated or scaled from other doses, and the other elements and quantities are unchecked at this one. No measured shift was compared for Th.", "limits": "There is no silicon channel, gate metal or fixed charge, and the layer was put at the interface by hand. The potentials have no explicit long-range electrostatics. PET-MAD's energies favour large dipoles more than r²SCAN's do, so it probably exaggerates differences between layers. The slab's free faces can set its gap. The melt's height is fixed by an assumed volume for each oxide, which the added thickness mostly repeats.", "note": "This is one small glass. Its step scatters from glass to glass by 0.6 to 1.2 V, depending on the layer, so only the mean of many is a prediction. A state's shares are as the DFT code divides it among the atoms, and another division would give other shares.", "zero_of_the_shifts": "The blank only adds HfO₂ to HfO₂, which should shift nothing, yet its vacuum step lies 0.41 ± 0.05 V from that of the stack with no layer, for an unknown cause. So the zero of these shifts is unsure by about that much, and those from the blank were mostly more negative than the measured ones.", "threshold_shift_of_all_cells_V": {"mean": -0.515, "standard_error": 0.069, "cells": 127, "mean_from_the_stack_with_no_layer": -0.105}, "r2SCAN": {"vacuum_step_hafnia_less_silica_eV": -1.898, "slab_gap_eV": 4.377, "highest_filled_state_shares": {"O": 0.95, "Si": 0.0, "Hf": 0.05, "Th": 0.0}, "lowest_empty_state_shares": {"O": 0.47, "Si": 0.02, "Hf": 0.03, "Th": 0.47}, "threshold_shift_V": 0.008, "largest_force_left_eV_per_angstrom": 0.102, "dopants": {"Th": {"effective_coordination_number": 6.15, "oxygen_bond_angstrom": 2.365, "share_of_its_oxygens_on_Si": 0.44, "share_of_its_oxygens_on_Hf": 0.4}}, "Si_O_Si_bridges": 38, "oxygens_on_one_Si": 20, "O_O_bonds": 0}, "structure_from_the_learned_potentials": {"cell_angstrom": [10.5, 10.5, 31.0], "elements": "O Si O O O O O O Si Si O O O Si O O O Si O O Si O O O Si Si O Si Si Si Si O O O O O O Si Si O Si O Si O O O O O Si Si O O O Si O O O Si O O Si O Si O O Si Si O O O O O Hf O O O Hf O O O O O O O O O Hf O Hf O O O O O O O Hf O O O O O Hf O Hf O O O Hf O Hf Hf Hf O O O Hf O Hf Hf O O O Hf Hf O Hf O Hf O O Hf O O O Hf O Hf Hf Hf O Hf O O O O O Th O Th O Th O O O O Th Th Th O O O Th Th Th O Th Th O O O Th O O O O O O O O", "tags": "110000110001111101010001101100011000100010010101110001001001010101101000212111222211222212122122111221111212222212121111211221222122111112122111111111111111111111111111111111111111", "positions_angstrom": [[8.044, 7.243, 12.357], [0.81, 1.155, 9.546], [7.84, 9.416, 5.932], [8.157, 5.403, 7.721], [1.144, 0.239, 6.179], [3.814, 4.537, 5.919], [6.602, 8.821, 10.629], [6.556, 0.901, 10.078], [5.002, 1.686, 6.454], [2.759, 5.348, 6.882], [5.724, 2.92, 5.708], [1.133, 1.966, 12.882], [4.3, 10.005, 9.966], [7.113, 8.578, 12.162], [3.996, 4.263, 12.348], [3.818, 5.463, 16.744], [7.448, 3.324, 9.23], [6.968, 7.763, 16.55], [1.737, 1.59, 8.301], [3.986, 0.683, 12.321], [8.158, 5.497, 6.094], [0.932, 2.723, 5.981], [3.029, 6.828, 6.3], [9.237, 5.077, 10.009], [2.277, 7.503, 12.36], [9.995, 9.21, 8.984], [9.896, 8.427, 10.376], [0.021, 2.724, 11.923], [6.322, 9.556, 6.498], [4.019, 7.942, 6.916], [8.679, 4.283, 8.772], [5.218, 5.715, 10.298], [1.856, 6.561, 11.165], [1.177, 5.092, 6.781], [6.14, 9.698, 8.116], [0.122, 8.522, 5.936], [9.204, 1.749, 12.019], [4.744, 5.787, 8.778], [5.435, 4.437, 6.163], [9.903, 0.354, 9.034], [5.197, 4.458, 11.304], [5.652, 0.36, 5.838], [0.051, 3.935, 6.558], [8.629, 4.645, 15.134], [9.838, 3.474, 7.953], [5.188, 3.05, 10.436], [8.956, 8.503, 7.972], [1.819, 0.282, 10.529], [3.243, 10.32, 11.152], [6.193, 2.32, 9.362], [4.578, 7.365, 8.352], [5.369, 8.294, 6.084], [9.338, 4.465, 5.605], [8.528, 0.814, 13.143], [8.583, 6.984, 5.694], [2.973, 9.179, 6.825], [0.46, 2.493, 10.379], [1.333, 9.26, 6.782], [5.412, 1.902, 7.999], [6.542, 4.394, 12.229], [9.041, 8.372, 6.35], [5.882, 8.283, 13.177], [1.845, 1.586, 6.681], [10.382, 4.24, 12.399], [5.596, 4.886, 7.725], [1.905, 1.786, 14.26], [5.907, 9.939, 9.688], [3.397, 1.702, 6.271], [2.979, 8.949, 12.042], [3.217, 5.222, 8.464], [0.969, 8.95, 8.339], [6.674, 5.241, 5.464], [5.934, 8.028, 25.11], [1.46, 1.972, 18.499], [9.891, 6.289, 25.483], [0.464, 6.582, 21.169], [2.176, 9.94, 20.303], [9.034, 2.826, 21.713], [1.832, 9.785, 25.53], [4.637, 9.777, 25.479], [2.151, 4.53, 23.706], [9.932, 4.541, 23.52], [5.864, 9.617, 21.286], [6.386, 3.108, 17.26], [1.833, 6.279, 25.524], [7.407, 1.031, 23.719], [5.933, 1.028, 25.106], [7.079, 9.782, 25.536], [9.768, 4.754, 21.399], [9.938, 1.032, 23.523], [5.315, 7.598, 19.236], [9.883, 2.792, 25.474], [2.157, 1.03, 23.715], [0.194, 9.469, 20.411], [4.688, 8.022, 23.521], [7.41, 8.035, 23.725], [2.308, 2.624, 20.148], [3.499, 4.322, 19.6], [6.171, 1.104, 19.353], [4.68, 4.527, 23.513], [1.827, 2.784, 25.525], [5.366, 0.612, 14.807], [9.846, 0.919, 21.436], [8.707, 9.835, 21.958], [4.682, 4.028, 17.783], [9.94, 8.046, 23.53], [9.114, 1.105, 19.624], [7.404, 4.536, 23.713], [3.271, 6.279, 23.996], [7.074, 2.781, 25.525], [8.522, 6.285, 24.009], [0.683, 4.534, 25.103], [2.07, 5.973, 20.201], [4.686, 1.024, 23.518], [1.162, 2.407, 15.574], [4.636, 6.273, 25.475], [4.712, 8.005, 21.282], [2.0, 9.7, 18.3], [9.544, 8.058, 21.401], [7.026, 6.489, 19.628], [4.632, 2.78, 25.472], [8.454, 7.979, 19.713], [3.385, 9.685, 21.899], [0.689, 8.035, 25.113], [0.684, 1.034, 25.108], [3.444, 6.088, 21.774], [3.273, 9.78, 24.002], [7.079, 6.278, 25.534], [8.517, 2.785, 24.0], [5.965, 6.3, 21.396], [9.889, 9.793, 25.494], [3.268, 2.781, 23.995], [3.567, 2.856, 21.826], [1.277, 1.188, 21.169], [9.449, 3.648, 17.561], [2.203, 0.861, 17.087], [8.615, 4.996, 19.763], [5.929, 4.529, 25.101], [5.156, 0.958, 21.235], [8.526, 9.785, 24.014], [2.158, 8.033, 23.718], [4.944, 4.447, 21.341], [1.01, 4.159, 20.56], [8.575, 6.332, 21.945], [5.958, 4.648, 19.354], [7.241, 9.215, 17.223], [0.204, 0.226, 16.665], [3.007, 4.982, 14.61], [0.84, 7.836, 13.125], [10.102, 6.423, 11.41], [3.588, 0.936, 19.919], [5.325, 2.345, 13.332], [9.634, 0.352, 14.246], [7.341, 6.513, 17.563], [1.578, 6.366, 18.324], [7.966, 7.418, 15.3], [7.708, 2.88, 19.207], [9.298, 9.806, 18.238], [7.034, 5.722, 14.071], [7.586, 1.856, 13.994], [3.326, 6.905, 13.456], [3.85, 2.273, 17.277], [4.215, 9.243, 14.375], [0.368, 9.026, 15.021], [9.889, 5.773, 16.866], [7.808, 9.994, 12.587], [5.831, 0.782, 17.136], [9.323, 2.363, 15.781], [3.277, 2.64, 14.291], [2.906, 7.97, 20.074], [0.983, 5.535, 15.429], [3.404, 7.802, 17.646], [8.162, 1.163, 17.22], [10.056, 8.089, 16.889], [6.149, 2.81, 21.305], [3.971, 10.024, 16.817], [2.399, 8.233, 15.64], [5.414, 7.749, 16.005], [2.189, 0.237, 14.731], [5.335, 4.348, 14.71]]}, "structure_after_r2SCAN": {"cell_angstrom": [10.5, 10.5, 31.0], "elements": "O Si O O O O O O Si Si O O O Si O O O Si O O Si O O O Si Si O Si Si Si Si O O O O O O Si Si O Si O Si O O O O O Si Si O O O Si O O O Si O O Si O Si O O Si Si O O O O O Hf O O O Hf O O O O O O O O O Hf O Hf O O O O O O O Hf O O O O O Hf O Hf O O O Hf O Hf Hf Hf O O O Hf O Hf Hf O O O Hf Hf O Hf O Hf O O Hf O O O Hf O Hf Hf Hf O Hf O O O O O Th O Th O Th O O O O Th Th Th O O O Th Th Th O Th Th O O O Th O O O O O O O O", "tags": "110000110001111101010001101100011000100010010101110001001001010101101000212111222211222212122122111221111212222212121111211221222122111112122111111111111111111111111111111111111111", "positions_angstrom": [[7.942, 7.35, 12.455], [0.782, 1.188, 9.551], [7.84, 9.416, 5.932], [8.157, 5.403, 7.721], [1.144, 0.239, 6.179], [3.814, 4.537, 5.919], [6.512, 8.807, 10.648], [6.578, 0.893, 10.055], [5.002, 1.686, 6.454], [2.759, 5.348, 6.882], [5.724, 2.92, 5.708], [0.919, 2.041, 12.964], [4.276, 10.072, 9.992], [6.944, 8.637, 12.213], [3.894, 4.229, 12.319], [3.564, 5.554, 16.912], [7.448, 3.324, 9.23], [6.617, 7.819, 16.669], [1.737, 1.59, 8.301], [3.909, 0.701, 12.384], [8.158, 5.497, 6.094], [0.932, 2.723, 5.981], [3.029, 6.828, 6.3], [9.221, 5.105, 9.995], [2.15, 7.565, 12.388], [9.995, 9.21, 8.984], [9.862, 8.465, 10.392], [-0.139, 2.769, 11.932], [6.322, 9.556, 6.498], [4.019, 7.942, 6.916], [8.679, 4.283, 8.772], [5.191, 5.697, 10.306], [1.738, 6.577, 11.229], [1.177, 5.092, 6.781], [6.14, 9.698, 8.116], [0.122, 8.522, 5.936], [9.022, 1.818, 12.024], [4.744, 5.787, 8.778], [5.435, 4.437, 6.163], [9.903, 0.354, 9.034], [5.119, 4.427, 11.302], [5.652, 0.36, 5.838], [0.051, 3.935, 6.558], [8.439, 4.678, 15.274], [9.838, 3.474, 7.953], [5.169, 3.034, 10.424], [8.956, 8.503, 7.972], [1.786, 0.336, 10.554], [3.202, 10.36, 11.17], [6.193, 2.316, 9.362], [4.578, 7.365, 8.352], [5.369, 8.294, 6.084], [9.338, 4.465, 5.605], [8.334, 0.896, 13.152], [8.583, 6.984, 5.694], [2.973, 9.179, 6.825], [0.374, 2.5, 10.411], [1.333, 9.26, 6.782], [5.412, 1.902, 7.999], [6.43, 4.401, 12.286], [9.041, 8.372, 6.35], [5.703, 8.325, 13.209], [1.845, 1.586, 6.681], [10.204, 4.294, 12.39], [5.596, 4.886, 7.725], [1.665, 1.852, 14.356], [5.88, 9.955, 9.686], [3.397, 1.702, 6.271], [2.893, 8.979, 12.034], [3.217, 5.222, 8.464], [0.969, 8.95, 8.339], [6.674, 5.241, 5.464], [5.496, 8.097, 25.268], [1.056, 2.06, 18.639], [9.452, 6.359, 25.641], [0.054, 6.663, 21.324], [1.762, 10.021, 20.453], [8.642, 2.897, 21.829], [1.394, 9.855, 25.688], [4.199, 9.846, 25.638], [1.713, 4.6, 23.864], [9.493, 4.611, 23.678], [5.402, 9.725, 21.446], [6.025, 3.145, 17.43], [1.395, 6.349, 25.682], [6.969, 1.101, 23.877], [5.495, 1.098, 25.264], [6.641, 9.851, 25.694], [9.374, 4.838, 21.551], [9.5, 1.102, 23.681], [4.928, 7.686, 19.375], [9.445, 2.862, 25.632], [1.719, 1.1, 23.873], [-0.206, 9.536, 20.622], [4.25, 8.092, 23.679], [6.971, 8.105, 23.883], [1.902, 2.707, 20.297], [3.128, 4.398, 19.771], [5.778, 1.257, 19.525], [4.242, 4.597, 23.672], [1.389, 2.854, 25.683], [5.101, 0.669, 14.989], [9.426, 0.977, 21.577], [8.27, 9.898, 22.119], [4.336, 4.09, 17.975], [9.501, 8.116, 23.688], [8.726, 1.122, 19.754], [6.965, 4.606, 23.871], [2.833, 6.349, 24.155], [6.636, 2.851, 25.683], [8.083, 6.355, 24.167], [0.245, 4.603, 25.261], [1.67, 6.058, 20.377], [4.248, 1.093, 23.676], [0.889, 2.408, 15.683], [4.198, 6.342, 25.633], [4.297, 8.088, 21.425], [1.488, 9.777, 18.452], [9.113, 8.127, 21.554], [6.628, 6.565, 19.74], [4.194, 2.85, 25.63], [8.099, 8.025, 19.828], [2.908, 9.718, 22.068], [0.251, 8.105, 25.271], [0.246, 1.104, 25.266], [3.018, 6.182, 21.946], [2.834, 9.85, 24.16], [6.641, 6.348, 25.692], [8.079, 2.855, 24.158], [5.549, 6.391, 21.533], [9.451, 9.863, 25.652], [2.829, 2.851, 24.153], [3.163, 2.909, 21.977], [0.856, 1.281, 21.305], [9.123, 3.681, 17.69], [1.841, 0.965, 17.241], [8.263, 5.067, 19.9], [5.491, 4.599, 25.26], [4.743, 1.09, 21.37], [8.087, 9.855, 24.172], [1.72, 8.102, 23.876], [4.56, 4.526, 21.506], [0.628, 4.248, 20.735], [8.156, 6.397, 22.105], [5.614, 4.699, 19.532], [6.953, 9.25, 17.372], [-0.134, 0.275, 16.7], [2.829, 5.101, 14.752], [0.722, 7.928, 13.153], [9.98, 6.476, 11.425], [3.17, 1.006, 20.061], [5.093, 2.415, 13.461], [9.424, 0.398, 14.248], [6.905, 6.563, 17.69], [1.202, 6.394, 18.472], [7.595, 7.469, 15.412], [7.399, 2.955, 19.319], [9.055, 9.828, 18.329], [6.898, 5.763, 14.092], [7.389, 1.929, 14.017], [3.175, 6.982, 13.52], [3.469, 2.371, 17.436], [4.004, 9.284, 14.42], [0.144, 9.092, 15.052], [9.701, 5.79, 17.041], [7.562, 10.098, 12.608], [5.474, 0.807, 17.309], [9.017, 2.394, 15.873], [3.014, 2.751, 14.385], [2.521, 8.046, 20.182], [0.787, 5.55, 15.582], [3.024, 7.902, 17.763], [7.834, 1.201, 17.309], [9.786, 8.125, 16.924], [5.749, 2.912, 21.536], [3.568, 10.135, 17.066], [2.177, 8.282, 15.712], [5.062, 7.93, 16.125], [1.959, 0.287, 14.759], [5.123, 4.473, 14.759]]}, "run_times": ["melt and quench of 2 cells with the learned potential PET-MAD, 64 runs (180 atoms): 2,198 to 5,347 s each on 4 vCPUs (AMD EPYC, Intel Xeon).", "r²SCAN relaxation, 127 runs (180 atoms): 214 to 1,680 s each on 16 vCPUs (AMD EPYC, Intel Xeon).", "HSE06 single point, 4 runs (180 atoms): 546 to 1,137 s each on 16 vCPUs (AMD EPYC, Intel Xeon)."]}